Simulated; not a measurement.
{"formula": "Rb2Li2TiS4", "space_group": "P4_2/mcm", "property": "refractive index and optical absorption", "method": {"name": "r²SCAN+rVV10 by independent particles, moved to HSE06's gap, without excitons, local fields, phonons or spin–orbit coupling", "program": "dft", "known_error": "In our tests on 54 crystals with direct gaps over 1.2 eV, it missed the refractive index measured below the gap by 3% on average, while Abbe numbers were about a quarter too high, and absorption near the edge was often only half the measured."}, "notes": ["The onsets share the error of HSE06's gap. In our tests on 150 semiconductors to which it gave 1 to 4 eV, HSE06 missed the measured gap by 0.3 eV on average, and was up to about 1 eV too narrow in ionic ones.", "The remaining notes are on the crystal's structure and ground state.", "The gap in r²SCAN+rVV10 is typically 20 to 30% too narrow, by our tests."], "values": {"refractive_index_at_long_wavelengths": 2.02, "electronic_permittivity": 4.07, "refractive_index_at_589_nm": 2.11, "refractive_index_at_589_nm_by_polarisation": {"across c": 2.11, "along c": 2.1}, "birefringence_at_long_wavelengths": 0.014, "birefringence_at_589_nm": 0.018, "abbe_number": 15, "onset_of_direct_absorption_at_1_per_μm_eV": 3.7, "onset_above_band_gap_eV": 0.38, "onset_of_direct_absorption_at_10_per_μm_eV": 3.89, "direct_absorption_at_589_nm_per_μm": 0, "efficiency_of_an_ideal_solar_cell_0.5_μm_thick_by_direct_absorption_percent": 0.6}, "structure": {"cell": {"a": 5.869, "c": 12.936}, "sites": [["Rb", "4i", 0.2677, 0.2677, 0], ["Li", "4e", 0, 0.5, 0.25], ["Ti", "2b", 0, 0, 0.25], ["S", "8o", 0.2245, 0.2245, 0.3483]], "relaxed_in": "r²SCAN+rVV10", "starting_structure": "a guess, made by putting other elements into another crystal's structure, and relaxing or resizing it with learned potentials"}, "ground_state": {"method": "r²SCAN+rVV10", "program": "dft", "energy_above_hull_meV_per_atom": 0, "magnetic_order": "none"}, "notes_on_the_results": {"notes": ["Every transition is moved up by 0.76 eV, which makes the least direct gap 3.37 eV, as in HSE06. The band gap in HSE06 is 3.32 eV, and without phonons nothing is absorbed between the two.", "The transition across r²SCAN+rVV10's least direct gap, at X, is forbidden or nearly so: its Kane energy 2|p|²/m is under 0.01 eV. The first transition at that point whose mean Kane energy is 1 eV or more lies 1.21 eV higher.", "Direct absorption that is under 1 per μm, but can still matter in a thick piece, begins at the least direct gap of 3.37 eV.", "Some polarisation reaches 1 per μm at 3.65 eV, and at 3.90 eV all of them do, a spread of 0.24 eV. By axis, it is first reached at 3.65 eV across c and 3.90 eV along c.", "Up to 10 eV, the mean ε₂, smoothed by 0.1 eV, has 5 peaks, of which the lowest in energy and the most prominent are 5.6 at 4.5 eV, 5.2 at 5.1 eV, 5.1 at 5.7 eV and 4.8 at 8.4 eV."]}, "run_times": {"this_property": ["HSE06 single point (18 atoms, 32 k-points): 13 s on 16 vCPUs (AMD EPYC).", "r²SCAN+rVV10 single point with independent-particle optics (18 atoms, 75 k-points, 152 bands, k·p interpolation between the k-points): 1.7 min on 4 vCPUs (Intel Xeon).", "r²SCAN+rVV10 single point with independent-particle optics (18 atoms, 75 k-points, 1 k-point for the optics, 46 empty bands): 33 s on 4 vCPUs (Intel Xeon).", "Together these used 12 vCPU-minutes."]}}